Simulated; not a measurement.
{"formula": "ZrVFe", "space_group": "Amm2", "property": "magnetic ground state among collinear orders", "method": {"name": "r²SCAN", "program": "dft", "known_error": "On metals of V to Ni other than oxides and halides in our tests, it told rightly whether a magnet has a net moment or is an antiferromagnet in 82 of 96, made strong magnets' net moments 14% too large on average, and gave moments to 13 of 22 that have no magnetic order. Its competing phases and elements may have used any of our builds. Put on one zero, their energies agreed within 0.13 meV per atom in nine of ten, but about one magnetic run in fifty ended in another state."}, "notes": ["The moments are spins alone, and a site's is that within a sphere whose radius is about 0.4 of its atom's shortest bond.", "A label such as Zr1 counts that element's sites, in the structure's order.", "The polarisation is averaged over about 0.1 eV.", "Moments that are too large can reverse the polarisation's sign, as they do in iron.", "r²SCAN puts the magnetic metals Cr, Fe and Co too low in energy beside many of their compounds, so one that has been made can seem unstable, most of all where that element is among its competing phases.", "In our tests r²SCAN made most magnetic metals' net moments too large, a few by over half. A weak moment can be several times too large, and even a large one may not be real."], "caution": "Some of these results are doubtful; see the notes after them.", "structure": {"cell": {"a": 8.362, "b": 5.129, "c": 8.799}, "sites": [["Zr", "4c", 0.1904, 0, 0], ["Zr", "4c", 0.3172, 0, 0.3319], ["V", "4c", 0.2545, 0, 0.6652], ["V", "4d", 0, 0.2447, 0.2563], ["Fe", "2a", 0, 0, 0.5025], ["Fe", "2b", 0.5, 0, 0.8362], ["Fe", "4e", 0.5, 0.2446, 0.0811]], "relaxed_in": "r²SCAN", "starting_structure": "a calculated one from the Materials Project"}, "values": {"magnetic_order": "ferrimagnetic", "kind_of_order_is_decided_in_this_method": true, "net_moment_μB_per_formula_unit": 0.73, "magnetisation_T": 0.18, "site_moments_μB": {"Zr1": -0.16, "Zr2": -0.36, "V1": -1.33, "V2": -0.18, "Fe1": 1.89, "Fe2": 2.4, "Fe3": 2.4}, "spin_polarisation_at_fermi_level_percent": 30, "list_of_orders": [{"order": "the ground state's order (spins opposed in none of the Fe2–Fe3 pairs at 2.49 Å, all of the Fe1–V2 pairs at 2.50 Å, all of the Fe2–V1 pairs at 2.55 Å and all of the Fe1–V1 pairs at 2.57 Å)", "energy_meV_per_magnetic_atom": 0}, {"order": "spins opposed in none of the Fe2–Fe3 pairs at 2.49 Å, all of the Fe1–V2 pairs at 2.50 Å, all of the Fe2–V1 pairs at 2.55 Å and none of the Fe1–V1 pairs at 2.57 Å (1.0 μB on V)", "energy_meV_per_magnetic_atom": 8.8}, {"order": "spins opposed in all of the Fe2–Fe3 pairs at 2.49 Å, all of the Fe1–V2 pairs at 2.50 Å, all of the Fe2–V1 pairs at 2.55 Å and all of the Fe1–V1 pairs at 2.57 Å", "energy_meV_per_magnetic_atom": 51}]}, "ground_state": {"method": "r²SCAN", "program": "dft", "energy_above_hull_meV_per_atom": 11}, "notes_on_the_results": {"notes": ["By their coarse meshes of k-points, the list's energies can be several meV off.", "The crystal lies 11 meV per atom above another structure of this formula, one from Alexandria in space group Imma.", "Spins are parallel out to 2.51 Å, and opposed in all of the Fe2–V1 pairs at 2.55 Å and in all of the Fe3–V1 pairs at 2.54 Å. That leaves out the V atoms with smaller moments.", "This is the lowest state found from 34 collinear starts. The list's distances and energies, per magnetic atom, are from rougher runs with fewer k-points, on the structure relaxed from parallel spins. Some spins of a parallel start turned over by themselves, so there is no relaxed parallel state to compare with. The list leaves out further states, from +70 up. The atoms that count as magnetic here are half of the V and all of the Fe."]}}